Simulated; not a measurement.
{"series": "Capture at the (+1/0) level of Ag_Si in silicon, alone and with a neighbouring defect", "what_changes": "the neighbour", "about": "These values are gathered from the members' own records, and the series may have further members that aren't given here. A pair of members is compared in the methods that have both. The methods disagree on it if two put it in opposite orders, each by more than any stated margin, and it's otherwise too close to tell if one is within that margin. Signs are counted likewise. A percentage is null where the mean size is within the margin. Agreement between methods doesn't show that they're right.", "quantities": [{"quantity": "the level above the valence band, in eV", "methods_and_checks": ["DFT, in supercells of 120 to 224 sites, with the screened hybrid HSE06, r²SCAN with 1/ε∞ of exact exchange (DD-r²SCAN), the middle-range hybrid HISS and plain r²SCAN. Each has its own band edges and its own curves, along the line between the two charges' minima. A small v is a vacancy. HSE06's levels passed their lab check, missing 55 measured ones, mostly in Si, Ge and GaN, by 0.13 eV on average (10% of the gap), while HISS's and r²SCAN's failed it. HSE06's differences within a host missed by 0.14 eV, nearly their own mean size, its only three in oxides were about 0.4 eV too shallow, and no gate oxide or silicon nitride was checked."], "members": [{"member": "Ag_Si", "note": "Its own record has further notes.", "HSE06": 0.28, "DD-r²SCAN": 0.26, "HISS": 0.38, "r²SCAN": 0.15}, {"member": "Ag_Si–H_i", "note": "Its own record has further notes.", "HSE06": 0.2, "DD-r²SCAN": 0.18, "HISS": 0.28, "r²SCAN": 0.06}], "agreement": {"margin": 0.03, "all methods": {"on_each_member's_sign": {"agree": 2, "disagree": 0}, "on_each_pair's_order": {"agree": 1, "disagree": 0}}, "DD-r²SCAN against HSE06": {"on_each_member's_sign": {"agree": 2, "disagree": 0}, "on_each_pair's_order": {"agree": 1, "disagree": 0}, "mean_difference": -0.02, "mean_absolute_difference_as_percent_of_the_mean_size": 8.3, "mean_absolute_difference_in_changes_between_members_as_percent_of_their_mean_size": 0.0}, "HISS against HSE06": {"on_each_member's_sign": {"agree": 2, "disagree": 0}, "on_each_pair's_order": {"agree": 1, "disagree": 0}, "mean_difference": 0.09, "mean_absolute_difference_as_percent_of_the_mean_size": 37.5, "mean_absolute_difference_in_changes_between_members_as_percent_of_their_mean_size": 25.0}, "r²SCAN against HSE06": {"on_each_member's_sign": {"agree": 2, "disagree": 0}, "on_each_pair's_order": {"agree": 1, "disagree": 0}, "mean_difference": -0.135, "mean_absolute_difference_as_percent_of_the_mean_size": 56.2, "mean_absolute_difference_in_changes_between_members_as_percent_of_their_mean_size": 12.5}}}, {"quantity": "the mean of the two charges' relaxation energies, in eV", "methods_and_checks": ["DFT, in supercells of 120 to 224 sites, with the screened hybrid HSE06, r²SCAN with 1/ε∞ of exact exchange (DD-r²SCAN), the middle-range hybrid HISS and plain r²SCAN. Each has its own band edges and its own curves, along the line between the two charges' minima. A small v is a vacancy. These missed their lab check: 20 in HSE06, mostly in GaN, were too large by 0.17 eV on average (53% of their mean), as an offset and not a factor, though changes within a host were good to 28%."], "members": [{"member": "Ag_Si", "note": "Its own record has further notes.", "HSE06": 0.09, "DD-r²SCAN": 0.08, "HISS": 0.11, "r²SCAN": 0.03}, {"member": "Ag_Si–H_i", "note": "Its own record has further notes.", "HSE06": 0.11, "HISS": 0.12, "r²SCAN": 0.06}]}, {"quantity": "the classical barrier to capturing a hole, in eV, where the level is in the gap and the curves give one under 2.5", "methods_and_checks": ["DFT, in supercells of 120 to 224 sites, with the screened hybrid HSE06, r²SCAN with 1/ε∞ of exact exchange (DD-r²SCAN), the middle-range hybrid HISS and plain r²SCAN. Each has its own band edges and its own curves, along the line between the two charges' minima. A small v is a vacancy. These missed their lab check: half of 16 in HSE06 were 0.12 to 2.3 eV where the measured activation energy is under 0.09, so a high one doesn't show that the real capture is slow."], "members": [{"member": "Ag_Si", "note": "Its own record has further notes. HSE06's is 0.1 to 0.3, by where the extension begins. HISS's rests on an extended curve. In HSE06 the range of the hole's barrier includes an extension from a point at which two orbitals seem to mix, which tends to be too high."}, {"member": "Ag_Si–H_i", "note": "Its own record has further notes. HSE06's, DD-r²SCAN's, HISS's and r²SCAN's rest on an extended curve.", "HSE06": 0.02, "DD-r²SCAN": 0.02, "HISS": 0.05, "r²SCAN": 0.0}]}]}